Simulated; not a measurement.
{"property": "core-level binding energies and their shifts (XPS)", "surface": "GaAs(110), with one OH on each top Ga and one H on each top As", "species": "What this step leaves on the surface.", "step": "First ligand exchange, on GaAs(110), with one OH on each top Ga and one H on each top As: Si₂Cl₆ binds at O–H and loses Cl as HCl", "equation": "O–H* + Si₂Cl₆ → O–Si(SiCl₃)Cl₂* + HCl", "notation": "A star marks what is bound to the surface. SiCl₃ is trichlorosilyl.", "molecules": ["Si₂Cl₆, hexachlorodisilane (HCDS)", "HCl, hydrogen chloride"], "structure_from": "r²SCAN+rVV10 in our DFT code relaxed it, after a search with a learned potential. In that functional the step's energy is -0.87 eV, where a negative one is downhill. That doesn't show that the step occurs, and the product may have lower forms.", "series": ["Core levels after a step on several surfaces: Si₂Cl₆ binds at X–H and loses Cl as HCl, changing the surface"], "slab": "The slab was cut from the bulk crystal, with 5 atomic layers and the same ending on its back. That and the lowest 2 atomic layers are held. The best arrangements from annealing with the learned potential PET-MAD-S were at most 0.01 eV lower in DFT. Here its cell has 30 Ga, 30 As, 12 O, 23 H, 2 Si and 5 Cl in all, on 1.35 nm², which makes 0.74 of the added species per nm². The clean face is metastable, as a rearranged form of a slab of 96 atoms lies about 0.8 eV lower in r²SCAN+rVV10.", "definition": "A binding energy is the energy that takes one electron out of that atom's core shell, with the other electrons relaxed and the nuclei held, as in the main line of an X-ray photoelectron spectrum (XPS). It counts from the clean face's vacuum level, with the substrate's own lines held where they are on the clean face, as spectra are aligned in practice. A measured spectrum counts from the sample's Fermi level, and so lies several eV lower, so it's the distances between the lines here, the substrate's included, that compare with one. A shift is this line less the other, so that a positive one is a higher binding energy. Its initial-state part is the change in the depth of the shell's Kohn–Sham level without a hole, and its final-state part is the rest, which is negative where the hole is better screened. Satellites, multiplets and vibrations are left out.", "method": "Plane-wave PAW DFT in VASP 6.6.1, in r²SCAN, HSE06 and PBEsol, all on that one structure, with a cutoff of 450 eV, real-space projectors, Gaussian smearing of 0.05 eV, a shifted 2×2 mesh, and the Coulomb kernel cut off across the vacuum. The PAW files are Ga_d, As_GW, O, H, Si_GW and Cl_GW. Each energy is the difference of two self-consistent total energies, with and without the hole (ΔSCF). The hole is spherical and has no spin, and the rest of the core is frozen. The runs have no spin. The electron leaves the slab. Our own classical correction turns the thin slab, with a hole in every cell, into a thick solid with one hole. It treats the hole as a charge in a layered dielectric (after Komsa and Pasquarello, Phys. Rev. Lett. 110, 095505, 2013), whose permittivity is the slab's own answer to a field in r²SCAN. With a hole the bands' fillings are held, with few or no empty bands, so VASP's warnings of too few bands and of their order are expected. The energy is minimised until a step gains under 3 meV, or for at most 16 steps (twice, if those still gain over 30), in PBEsol from the ground state's orbitals, and then in each other functional from the last one's. That aims at the state which grows out of the ground state, though where the hole pulls an empty level down, electrons can drift into it. HSE06 took one point of that mesh, plus r²SCAN's change from there to the whole mesh. Charges are Bader's, from critic2, and count the hole's own. They're only a rough guide to a shift, since a hole makes its atom's basin swell, and the border between two atoms of one element moves easily. So a species' gain of Bader electrons overstates what the hole draws from the slab, most of all where its atom is bonded to the surface. A bond here is a distance within about 0.4 Å of the sum of two covalent radii. For H that is 0.3 Å, so a line's fragment may be named without an H that bridges to the surface.", "scale": "The calculation gives only differences, so each functional is made to match one measured line of each element, which no shift depends on: Si 2p3/2 at 107.1 eV in SiH4 gas (our estimate from the 107.3 eV that Ozaki et al., 2016 give for Si 2p, which we take for the doublet's centre); Cl 2p3/2 at 207.39 eV in HCl gas (as given by Beach, 1985); O 1s at 539.9 eV in H2O gas (as given by Ozaki et al., 2016); As 3d5/2 at 41.7 eV from the Fermi level in arsenic (as given by the X-Ray Data Booklet), with HSE06 made to match r²SCAN on AsH3 gas instead; Ga 2p3/2 at 1116.4 eV from the Fermi level in gallium (as given by the X-Ray Data Booklet), with HSE06 made to match r²SCAN on GaMe3 gas instead. ", "known_errors": "Our lab check was on bare and ended faces of Si, Ge, diamond and SiC, small organic molecules on Si and Ge, and bare III–V faces. r²SCAN missed 31 measured shifts between two lines of one element in one sample by 0.12 eV on average, or 25% of their mean size (HSE06 by 0.12 eV and PBEsol by 0.14 eV), and by 0.6 at most, and had the right sign in 24 of the 25 of 0.2 eV or more. It missed 6 distances between lines of unlike elements by 0.17 eV on average, or 0.06% (HSE06 by 0.16 eV and PBEsol by 0.24 eV), and by 0.3 at most. In a change of those from one species or surface to another it missed by 0.23 eV, or 25% of the changes' mean size. That met our own marks. It had no case like this one, with such a species on this sort of substrate, so these values' errors may be larger. The scale of As and Ga is set in a metallic crystal, and carries over to other materials less well. On such scales r²SCAN's binding energies of gases were off from measurements by -0.1 to +0.1 eV for Sn, -1.2 to -0.3 eV for Ti, -1.1 to -0.3 eV for Cr, +0.3 to +0.4 eV for Fe and +0.2 to +0.9 eV for Co (at most 0.3%), and no other element was tested. A distance between such a line and another element's has that error too, and shifts between like compounds should be surer. On the molecules by which we chose the PAW files, r²SCAN's shifts differed on average from those of all-electron PySCF, whose whole core relaxes, by 0.18 eV for Si (7%; 6 molecules; 0.11 eV in the final-state part alone), 0.09 eV for Cl (3%; 7 molecules; 0.03 eV in the final-state part alone), 0.03 eV for O (2%; 8 molecules; 0.05 eV in the final-state part alone), 0.07 eV for As (3%; 3 molecules; 0.03 eV in the final-state part alone) and 0.04 eV for Ga (2%; 4 molecules; 0.29 eV in the final-state part alone). In tests on a few insulators and semiconductors, a line moved by 0.03 eV on average and 0.16 at most with the holes twice as far apart, at the same coverage (21 holes, in PBEsol); by 0.03 eV on average and 0.10 at most with a thicker slab (9 holes, in PBEsol); by 0.01 eV on average and 0.08 at most with a finer k-mesh (15 holes, in PBEsol); by 0.03 eV on average and 0.13 at most with a cutoff of 600 eV and exact projectors (9 holes, in r²SCAN). Between our thin slabs of one compound, the distance of the substrate's own lines from each other varies by up to about 0.4 eV (0.7 in SrTiO₃). No shift of a surface species from a free molecule was checked against measurements, and such a one also has the error of the face's vacuum level. The lines are for this coverage, and include the field of the species in the other cells. In three PBEsol tests outside metals, a quarter of the coverage moved a line by 0.14 to 0.37 eV, or 14 to 27% of the species' change to the vacuum level. A line also depends on its structure: bonds 0.02 Å shorter moved one molecule's Hf 4f by 0.22 eV.", "substrate": {"about": "Its own lines are of a hole on one atom near the clean slab's middle, which is only 5 Å under its outermost atoms, moved by their initial-state shifts to the mean of that element's atoms there.", "binding_energy_eV": {"Ga 2p3/2": {"r²SCAN": 1121.82, "HSE06": 1121.91, "PBEsol": 1121.65}, "As 3d5/2": {"r²SCAN": 45.8, "HSE06": 45.9, "PBEsol": 45.85}}, "electronic_permittivity_in_the_slab's_middle_in_r²SCAN": 10.2, "change_of_the_vacuum_level_from_the_clean_face's_in_r²SCAN_eV": 0.14}, "lines": [{"line": "Si 2p3/2", "atom": "Si1", "which_is": "Si in Cl5Si2, bonded to 2 Cl and Si, and to O of the surface", "atoms_like_it_with_itself": 1, "bond_lengths_ang": {"Cl": [2.05, 2.07], "Si": [2.34], "surface O": [1.58]}, "height_over_the_clean_face's_outermost_heavy_atom_ang": 1.5, "binding_energy_eV": {"r²SCAN": 107.28, "HSE06": 107.41, "PBEsol": 107.12}, "shifts": [{"from": "free Si2Cl6's Si bonded to 3 Cl and Si", "eV": {"r²SCAN": -1.9, "HSE06": -1.88, "PBEsol": -1.93}, "initial-state_part_in_r²SCAN_eV": -0.8, "final-state_part_in_r²SCAN_eV": -1.1}], "in_r²SCAN": {"bader_charge_without_and_with_the_hole_e": [2.5, 1.69], "species'_gain_of_bader_electrons_with_the_hole": 0.28, "correction_for_the_hole's_images_already_included_eV": 2.9}}, {"line": "Cl 2p3/2", "atom": "Cl2", "which_is": "Cl in Cl5Si2, bonded to Si", "atoms_like_it_with_itself": 5, "bond_lengths_ang": {"Si": [2.04]}, "height_over_the_clean_face's_outermost_heavy_atom_ang": 4.8, "binding_energy_eV": {"r²SCAN": 205.29, "HSE06": 205.31, "PBEsol": 205.21}, "shifts": [{"from": "free Si2Cl6's Cl bonded to Si", "eV": {"r²SCAN": -1.17, "HSE06": -1.15, "PBEsol": -1.21}, "initial-state_part_in_r²SCAN_eV": -0.24, "final-state_part_in_r²SCAN_eV": -0.93}], "in_r²SCAN": {"bader_charge_without_and_with_the_hole_e": [-0.73, 0.03], "species'_gain_of_bader_electrons_with_the_hole": 0.11, "range_of_the_like_atoms'_initial-state_shifts_from_this_one_eV": [-0.14, 0.16], "correction_for_the_hole's_images_already_included_eV": 3.25}}, {"line": "Si 2p3/2", "atom": "Si3", "which_is": "Si in Cl5Si2, bonded to 3 Cl and Si", "atoms_like_it_with_itself": 1, "bond_lengths_ang": {"Cl": [2.04, 2.04, 2.06], "Si": [2.34]}, "height_over_the_clean_face's_outermost_heavy_atom_ang": 2.9, "binding_energy_eV": {"r²SCAN": 107.93, "HSE06": 108.07, "PBEsol": 107.76}, "shifts": [{"from": "free Si2Cl6's Si bonded to 3 Cl and Si", "eV": {"r²SCAN": -1.25, "HSE06": -1.23, "PBEsol": -1.29}, "initial-state_part_in_r²SCAN_eV": -0.23, "final-state_part_in_r²SCAN_eV": -1.02}], "in_r²SCAN": {"bader_charge_without_and_with_the_hole_e": [1.96, 1.35], "species'_gain_of_bader_electrons_with_the_hole": 0.11, "correction_for_the_hole's_images_already_included_eV": 3.08}}, {"line": "O 1s", "atom": "O4", "which_is": "surface O bonded to Ga, and to Si of the species", "atoms_like_it_with_itself": 1, "bond_lengths_ang": {"Ga": [1.85], "species Si": [1.58]}, "height_over_the_clean_face's_outermost_heavy_atom_ang": 0.0, "binding_energy_eV": {"r²SCAN": 535.91, "HSE06": 535.9, "PBEsol": 535.92}, "in_r²SCAN": {"bader_charge_without_and_with_the_hole_e": [-1.48, -0.87], "correction_for_the_hole's_images_already_included_eV": 2.7}}], "agreement_of_the_functionals": {"shifts_whose_sign_they_agree_on": 3, "shifts_whose_sign_they_disagree_on": 0, "their_mean_span": "0.06 eV, or 4% of the shifts' mean size"}, "clean_face's_top_atoms'_binding_energies_in_r²SCAN_eV": ["O bonded to H and Ga, 0.0 Å deep: 535.69"], "structure": {"about": "In Å, with z along the outward normal. The atoms with lines are numbered, and the rest of the species and the slab's nearest atoms follow.", "cell_ang": [[11.98, 0.0, 0.0], [0.0, 11.295, 0.0], [0.0, 0.0, 27.0]], "atoms": ["Si1 0.00 0.00 0.00", "Cl2 1.30 0.64 3.28", "Si3 1.88 0.34 1.35", "O4 0.30 0.02 -1.55", "Cl 2.94 1.98 0.73", "Cl 3.12 -1.28 1.28", "Cl -1.36 1.45 0.55", "Cl -0.75 -1.81 0.60", "Ga 0.27 1.14 -3.02", "H -1.79 -2.24 -1.91", "H 4.32 0.08 -0.81", "H -3.44 0.18 -0.77", "H 2.29 -2.25 -1.86", "H 2.27 3.42 -1.89", "H -1.69 3.43 -1.89", "O 4.23 -0.25 -1.71", "As 0.26 -0.29 -5.00", "As 2.29 2.50 -3.08", "As -1.74 2.51 -3.08", "O -3.63 -0.19 -1.64"]}, "run_times": ["the ground state of a slab in VASP, in PBEsol and then r²SCAN, with its answer to a field (102 atoms): 1,223 s on 16 vCPUs (AMD EPYC).", "the ground state of a slab in VASP, in PBEsol and then r²SCAN and then HSE06 (102 atoms): 1,928 s on 16 vCPUs (AMD EPYC).", "a core hole of a slab in VASP, in PBEsol and then r²SCAN, 4 runs (102 atoms): 602 to 655 s each on 16 vCPUs (AMD EPYC, Intel Xeon).", "a core hole of a slab in VASP, in PBEsol and then r²SCAN and then HSE06, 4 runs (102 atoms): 900 to 1,496 s each on 16 vCPUs (AMD EPYC, Intel Xeon)."]}